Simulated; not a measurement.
{"formula": "MgCu2", "space_group": "Fd-3m", "property": "relaxed structure and ground state", "method": {"name": "vdW-DF3-opt2", "program": "VASP 6.6.1", "in_general": "The crystal is relaxed with density functional theory in VASP, a plane-wave PAW code, using vdW-DF3-opt2, a nonlocal van der Waals functional, with spin. DFT starts from a learned potential's guess (PET-MAD or PET-OMat) where that lies near the starting structure, and from the starting structure too where the guess goes far. A few collinear magnetic orders are tried wherever a moment survives, and the relaxation keeps the starting symmetry unless such an order lowers it. All this is at 0 K, for perfectly ordered crystals, without zero-point energy, spin–orbit coupling or a Hubbard U. VASP gives the energies, forces and stresses, and our own optimiser moves the atoms and the cell, with the stress corrected for the finite cutoff."}, "structure": {"origin_choice": 2, "cell": {"a": 6.998}, "sites": [["Mg", "8a", 0.125, 0.125, 0.125], ["Cu", "16d", 0.5, 0.5, 0.5]], "relaxed_in": "vdW-DF3-opt2", "starting_structure": "a measured one from the Crystallography Open Database", "before_relaxation": {"space_group": "Fd-3m", "origin_choice": 2, "cell": {"a": 7.021}, "sites": [["Mg", "8a", 0.125, 0.125, 0.125], ["Cu", "16d", 0.5, 0.5, 0.5]]}}, "values": {"volume_Å3_per_atom": 14.28, "density_g_per_cm3": 5.87, "formation_energy_eV_per_atom": -0.144, "band_gap_eV": 0.0, "magnetic_order": "none"}, "measured": ["Measured at an unlisted temperature: a = 7.021 Å (Zeitschrift für Metallkunde 43, 396, 1952; COD 1524810). The relaxed volume is 1.0% smaller."], "notes_on_the_results": {"notes": ["Relaxed MgCu₂: space group Fd-3m, 6 atoms in the primitive cell, 14.28 Å³ per atom, 5.87 g/cm³", "Neighbours: Mg has 12 Cu at 2.90 Å and 4 Mg at 3.03 Å. Cu has 6 Cu at 2.47 Å and 6 Mg at 2.90 Å [icosahedron].", "Formation energy: −0.144 eV per atom, from hcp Mg (space group P6_3/mmc) and fcc Cu (space group Fm-3m).", "Magnetism: no moments. No lower state came from starting with parallel spins.", "Band gap (vdW-DF3-opt2): none, so it is a metal. The density of states at the Fermi level, averaged over about 0.1 eV, is 0.38 per eV per atom."]}, "run_times": {"this_calculation": ["VASP, vdW-DF3-opt2 single point, 4 runs (6 atoms): from 19 s (7×7×7 k-mesh, light settings) to 39 s (8×8×8 k-mesh) on 16 vCPUs (AMD EPYC), summing to 2.0 min.", "The learned potential PET-OMat, finite-difference Hessian to precondition DFT's relaxation (6 atoms): 9 s on 4 vCPUs (AMD EPYC).", "VASP, vdW-DF3-opt2 relaxation (6 atoms, 6×6×6 k-mesh, 3 steps): 51 s on 16 vCPUs (AMD EPYC).", "VASP, vdW-DF3-opt2 single point with band energies (6 atoms, 8×8×8 k-mesh, bands at 68 k-points): 62 s on 16 vCPUs (Intel Xeon).", "Together these used 62 vCPU-minutes."]}}